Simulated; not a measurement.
{"formula": "Zr4NbRh3", "space_group": "P4/mmm", "property": "Bader charges", "method": {"name": "r²SCAN, with Bader's analysis of the density", "program": "our DFT code", "known_error": "In our tests on over 100 crystals, our DFT code's and VASP's mean charges of an element differed by 0.01 e in the median, and by about 0.3 e at most, in perchlorates, where our DFT code's match a calculation with all the electrons."}, "notes": ["Sites are numbered by element in the order of the structure's list, and are given only where an element's atoms differ by 0.05 e or more.", "A Bader charge is not an oxidation state: in a salt it's usually smaller, and in an alloy it also counts how the atoms share the space.", "Our own script averages the atoms' charges, and gives any maximum of the density on a bond between two like atoms of a non-metal or metalloid to those atoms.", "Electrons between the atoms, as in an electride, count as an atom's unless the density has a maximum there."], "structure": {"cell": {"a": 3.337, "c": 13.122}, "sites": [["Zr", "2g", 0, 0, 0.1323], ["Zr", "2g", 0, 0, 0.3777], ["Nb", "1c", 0.5, 0.5, 0], ["Rh", "1d", 0.5, 0.5, 0.5], ["Rh", "2h", 0.5, 0.5, 0.263]], "relaxed_in": "r²SCAN", "starting_structure": "a calculated one from the Alexandria database"}, "values": {"mean_charges_e": {"Zr": 1.35, "Nb": -0.66, "Rh": -1.58}, "charges_of_unlike_sites_e": {"Zr1": 1.08, "Zr2": 1.62}, "mean_basin_volumes_Å3": {"Zr": 14.5, "Nb": 21.9, "Rh": 22.1}}, "ground_state": {"method": "r²SCAN", "program": "our DFT code", "energy_above_hull_meV_per_atom": 50, "magnetic_order": "none"}, "run_times": {"this_property": ["Our DFT code, r²SCAN single point with Bader charges (8 atoms, 676 k-points): 24 s on 4 vCPUs (AMD EPYC)."]}}